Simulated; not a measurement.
{"subject": "A step of wet etching: the Ge–O bond of Ge(OGeH₃)(OH)₂–OGeH₃, attacked in water by HCl, with 3 further water molecules", "context": "The cluster is a free molecule that stands for one site of GeO₂, with no lattice to hold it. The etchant is met in hydrochloric acid and the SC-2 clean. Clusters and etchants are crossed systematically, so this needn't be a workable etch, and one step's rate isn't a film's etch rate.", "cluster_smiles": "[OH][Ge:1]([OH])([O][GeH3])[O:2][GeH3]", "etchant_smiles": "[ClH:3]", "numbered_atoms": "1 is the centre, 2 leaves it, and 3 or an atom like it attacks. Protons on N, O, S and halogens are free to move, so the names are of the starting forms.", "total_charge": 0, "method": {"search": "A learned potential (OrbMol-v2), with a correction for the solvent that we fitted to DFT, searched at random for the complexes, intermediates and saddles, with protons passing directly or by way of the other molecules. It kept only paths on which the named etchant breaks the named bond, though a water may bind the centre too, and which leave the cluster's other bonds whole. So an attack by another of the molecules, on another bond or on a capping group may be faster. Most of that search ran on a quicker network that we taught to copy the potential, which then refined the lowest. All structures are closed shells, so no path by way of radicals, or of the solid's own electrons and holes, was searched.", "structures_and_vibrations": "B3LYP-D4 in PySCF, in a C-PCM continuum of water with SMD's radii (but at least 2 Å for metals), then converged the lowest candidates, followed each saddle downhill to both its ends by relaxations in short steps, and gave the vibrations, by differences of its forces. Its basis is def2-SVP on H to F, and def2-TZVP on heavier atoms without the main groups' f functions, with diffuse functions on N, chalcogens and halogens. Every structure, vibration and energy here is from DFT or beyond. ", "energies": "Final energies are single points by PySCF, in the def2-TZVPD basis with density fitting, in SMD's continuum of water at 25 °C, with SMD18's radii for Br and I and at least 2 Å for each metal. Elements past Kr have def2's scalar-relativistic core potentials, and there is no other relativity, no spin–orbit coupling and no counterpoise correction. The second continuum is C-PCM, with 1.2 times the van der Waals radii (1.32 Å for H, and at least 2.4 Å for metals) and no surface tensions. The values in a vacuum are on the same structures. There most ions with two or more negative charges don't bind their last electrons, which only the basis holds in. CCSD(T) is a composite estimate of its basis limit in a vacuum, with ωB97M-V's solvation energy added: Hartree–Fock in quadruple zeta, MP2's correlation extrapolated from triple and quadruple zeta (both by PySCF), and Psi4's DLPNO-CCSD(T) less its local MP2 in triple zeta, with its normal cut-offs, but for a tight one on pairs and looser ones on triples. The bases are jun-cc-pV(n+d)Z for H, B to F and Al to Cl, cc-pwCVnZ for the d block, and aug-cc-pwCVnZ less its highest diffuse shell for the heavier p block, with core potentials from Cu on. The d block's outer cores and the heavier p block's d shells are correlated, and other cores are frozen. On 14 small reactions of ours, the local approximation was 0.014 eV (0.6% of their mean size) from canonical CCSD(T) on average, and at most 0.04 eV (3%), and bound every complex a little too weakly.", "charges_and_bond_orders": "Charges, Wiberg's bond orders (both in intrinsic atomic orbitals) and frontier levels are ωB97M-V's in SMD. Atoms are numbered by their lines in that point's own structure, and angles are in degrees.", "free_energies": "A free energy adds to each method's energy the zero-point and thermal terms of a rigid rotor and harmonic oscillator, with Grimme's free-rotor entropy for soft modes, at 1 mol/L. Each state is the lowest arrangement that was found for it, with no symmetry number or entropy of conformers, so values are for one bond. Changes of conformer and of hydrogen bonds, the moves of protons away from an intermediate's centre or within the reactants' and products' complexes, and a metal's uptake of water are all taken to be fast.", "barriers_and_rates": "The barrier is the largest rise in free energy along the path, from the separate reactants, their complex, or any intermediate that is reached before that rise's top. B3LYP-D4, with estimated thermal terms, judges which minima off the path are so reached. But where such a minimum seemed deep enough to raise the barrier, and its way in lay within about 30 kJ/mol of that top, ωB97M-V at 25 °C settles it for all methods. Every method's barrier is along the path that is lowest by ωB97M-V, which needn't be its own lowest. Rates are Eyring's, with no tunnelling or recrossing. The continuum is that of pure water at 25 °C at every temperature, which is a rough stand-in for a hot or concentrated bath, and its own entropy is counted in the energy. Bringing molecules together costs a gas's entropy here, so a barrier from the separate reactants probably grows too fast with temperature, by roughly 15 kJ/mol in 100 K, and these rates give no reliable activation energy."}, "known_errors": "These calculations missed their check against measurements, in every method. On 31 measured rates of molecules in water, ωB97M-V's barriers are 13 kJ/mol (17%) off on average, which is over a hundredfold in rate. It orders 49 of 53 clearly different pairs of molecules' rates rightly, but its differences are about as far off as the measured ones are large. Against 19 etch rates of Si, Ge and their compounds, each taken as one site's barrier, it's 27 kJ/mol (30%) off, and orders only 16 of 21 clear pairs rightly, so it doesn't predict selectivities. Its 22 activation energies are 30 kJ/mol (51%) too low on average. No molecule tested an oxidation, fluoride's attack on Si, or any bond of Si or Ge but Si–O, and nothing tested HfO₂, ZrO₂, a low-k film or any III–V compound but AlN. In our own tests, three new searches in place of the one, with an earlier and less thorough way of following them up, moved 102 barriers by 4 kJ/mol (6%) on average, 13 of them by over 10, and by at most 26. Converging and vibrating the structures again in a triple-zeta basis on every atom moved 21 smaller cases' barriers by 1.2 kJ/mol (1.4%) on average, and by at most 4. The forces leave out the grid's response. Adding it, on a finer grid, moved 34 structures' free energies by 0.3 kJ/mol on average (0.4% of a typical barrier), and by at most 3.", "separate_reactants": {"about": "The zero of every level is the cluster alone at 1 mol/L, and the etchant together with its waters at 1 mol/L, each in the continuum. That leaves out the coming together of Cl⁻ and H₃O⁺ from a dilute bath, whose free energy is +22 kJ/mol by ωB97M-V at 1 mol/L, from three waters round each.", "cluster": {"centre": "Ge2", "centre's_charge": 1.76, "centre's_neighbours": [{"atoms": "Ge2–O6", "group": "O(Ge), which leaves", "length_ang": 1.757, "bond_order": 0.79, "charge": -0.94, "hydrogen_bonds_accepted": 0}, {"atoms": "Ge2–O1", "group": "OH", "length_ang": 1.782, "bond_order": 0.76, "charge": -0.87, "hydrogen_bonds_accepted": 0, "angle_from_the_leaving_atom": 114}, {"atoms": "Ge2–O3", "group": "OH", "length_ang": 1.782, "bond_order": 0.76, "charge": -0.87, "hydrogen_bonds_accepted": 0, "angle_from_the_leaving_atom": 103}, {"atoms": "Ge2–O4", "group": "O(Ge)", "length_ang": 1.758, "bond_order": 0.8, "charge": -0.94, "hydrogen_bonds_accepted": 0, "angle_from_the_leaving_atom": 114}], "highest_filled_eV": -10.686, "lowest_empty_eV": 0.555}, "etchant_with_its_waters": {"molecules": "Cl⁻ + H₃O⁺ + 2 H₂O", "highest_filled_eV": -9.665}}, "mechanism": "associative: the centre takes a new group, and the bond breaks afterwards", "lowest_path_found": [{"point": "the reactants' complex", "molecules": "Ge₃H₈O₄ + Cl⁻ + H₃O⁺ + 2 H₂O", "free_energy_at_25_C_kJ_per_mol": {"ωB97M-V": 8.1, "PBE0-D3(BJ)": 2.7, "r²SCAN-D4": 3.9, "LC-ωPBE-D3(BJ)": 9.0, "ωB97M-V in C-PCM": 13.3}, "energy_without_thermal_terms_by_ωB97M-V_kJ_per_mol": -54.8, "centre": "Ge2", "centre's_charge": 1.77, "centre's_neighbours": [{"atoms": "Ge2–O6", "group": "O(Ge), which leaves", "length_ang": 1.769, "bond_order": 0.76, "charge": -0.92, "hydrogen_bonds_accepted": 1}, {"atoms": "Ge2–O1", "group": "OH", "length_ang": 1.762, "bond_order": 0.81, "charge": -0.87, "hydrogen_bonds_accepted": 0, "angle_from_the_leaving_atom": 110}, {"atoms": "Ge2–O3", "group": "OH", "length_ang": 1.775, "bond_order": 0.78, "charge": -0.86, "hydrogen_bonds_accepted": 0, "angle_from_the_leaving_atom": 113}, {"atoms": "Ge2–O4", "group": "O(Ge)", "length_ang": 1.776, "bond_order": 0.73, "charge": -0.91, "hydrogen_bonds_accepted": 1, "angle_from_the_leaving_atom": 109}]}, {"point": "saddle 1", "what": "Between the two ends of its descents, Ge2–Cl8 forms and H23 moves from O10 to O6.", "unstable_mode_per_cm": "422i", "that_mode_mostly_changes": ["O6–H23", "O10–H23"], "free_energy_at_25_C_kJ_per_mol": {"ωB97M-V": 16.9, "PBE0-D3(BJ)": 16.6, "r²SCAN-D4": 11.8, "LC-ωPBE-D3(BJ)": 20.6, "ωB97M-V in C-PCM": 4.5}, "energy_without_thermal_terms_by_ωB97M-V_kJ_per_mol": -42.6, "centre": "Ge2", "centre's_charge": 1.62, "centre's_neighbours": [{"atoms": "Ge2–O6", "group": "O(Ge), which leaves", "length_ang": 1.871, "bond_order": 0.56, "charge": -0.85, "hydrogen_bonds_accepted": 1}, {"atoms": "Ge2–O1", "group": "OH", "length_ang": 1.806, "bond_order": 0.72, "charge": -0.83, "hydrogen_bonds_accepted": 1, "angle_from_the_leaving_atom": 91}, {"atoms": "Ge2–O3", "group": "OH", "length_ang": 1.809, "bond_order": 0.7, "charge": -0.83, "hydrogen_bonds_accepted": 1, "angle_from_the_leaving_atom": 92}, {"atoms": "Ge2–O4", "group": "O(Ge)", "length_ang": 1.771, "bond_order": 0.76, "charge": -0.93, "hydrogen_bonds_accepted": 0, "angle_from_the_leaving_atom": 92}, {"atoms": "Ge2–Cl8", "group": "Cl", "length_ang": 2.486, "bond_order": 0.47, "charge": -0.58, "hydrogen_bonds_accepted": 0, "angle_from_the_leaving_atom": 176}], "other_changing_bonds": [{"atoms": "O6–H23", "length_ang": 1.251, "bond_order": 0.38}, {"atoms": "O10–H23", "length_ang": 1.166, "bond_order": 0.46}]}, {"point": "intermediate 1", "what": "an adduct", "molecules": "Ge₃H₉O₄Cl + 3 H₂O", "free_energy_at_25_C_kJ_per_mol": {"ωB97M-V": 9.9, "PBE0-D3(BJ)": 15.1, "r²SCAN-D4": 13.0, "LC-ωPBE-D3(BJ)": 16.1, "ωB97M-V in C-PCM": -1.7}, "energy_without_thermal_terms_by_ωB97M-V_kJ_per_mol": -53.4, "centre": "Ge2", "centre's_charge": 1.61, "centre's_neighbours": [{"atoms": "Ge2–O6", "group": "OH(Ge), which leaves", "length_ang": 1.939, "bond_order": 0.46, "charge": -0.78, "hydrogen_bonds_accepted": 0}, {"atoms": "Ge2–O1", "group": "OH", "length_ang": 1.801, "bond_order": 0.72, "charge": -0.83, "hydrogen_bonds_accepted": 1, "angle_from_the_leaving_atom": 88}, {"atoms": "Ge2–O3", "group": "OH", "length_ang": 1.805, "bond_order": 0.71, "charge": -0.83, "hydrogen_bonds_accepted": 1, "angle_from_the_leaving_atom": 89}, {"atoms": "Ge2–O4", "group": "O(Ge)", "length_ang": 1.769, "bond_order": 0.76, "charge": -0.93, "hydrogen_bonds_accepted": 0, "angle_from_the_leaving_atom": 87}, {"atoms": "Ge2–Cl8", "group": "Cl", "length_ang": 2.386, "bond_order": 0.56, "charge": -0.52, "hydrogen_bonds_accepted": 0, "angle_from_the_leaving_atom": 178}]}, {"point": "saddle 2", "what": "Between the two ends of its descents, Ge2–O6 breaks.", "unstable_mode_per_cm": "76i", "that_mode_mostly_changes": ["Ge2–O6"], "free_energy_at_25_C_kJ_per_mol": {"ωB97M-V": 19.6, "PBE0-D3(BJ)": 25.8, "r²SCAN-D4": 26.8, "LC-ωPBE-D3(BJ)": 24.8, "ωB97M-V in C-PCM": 12.3}, "energy_without_thermal_terms_by_ωB97M-V_kJ_per_mol": -41.9, "centre": "Ge2", "centre's_charge": 1.59, "centre's_neighbours": [{"atoms": "Ge2–O6", "group": "OH(Ge), which leaves", "length_ang": 2.504, "bond_order": 0.16, "charge": -0.83, "hydrogen_bonds_accepted": 0}, {"atoms": "Ge2–O1", "group": "OH", "length_ang": 1.783, "bond_order": 0.77, "charge": -0.86, "hydrogen_bonds_accepted": 0, "angle_from_the_leaving_atom": 75}, {"atoms": "Ge2–O3", "group": "OH", "length_ang": 1.766, "bond_order": 0.81, "charge": -0.87, "hydrogen_bonds_accepted": 0, "angle_from_the_leaving_atom": 85}, {"atoms": "Ge2–O4", "group": "O(Ge)", "length_ang": 1.769, "bond_order": 0.74, "charge": -0.9, "hydrogen_bonds_accepted": 1, "angle_from_the_leaving_atom": 82}, {"atoms": "Ge2–Cl8", "group": "Cl", "length_ang": 2.216, "bond_order": 0.77, "charge": -0.41, "hydrogen_bonds_accepted": 0, "angle_from_the_leaving_atom": 173}]}, {"point": "the products' complex", "molecules": "Ge₂H₅O₃Cl + GeH₄O + 3 H₂O", "free_energy_at_25_C_kJ_per_mol": {"ωB97M-V": 11.5, "PBE0-D3(BJ)": 8.9, "r²SCAN-D4": 14.2, "LC-ωPBE-D3(BJ)": 11.9, "ωB97M-V in C-PCM": 13.1}, "energy_without_thermal_terms_by_ωB97M-V_kJ_per_mol": -48.3, "centre": "Ge2", "centre's_charge": 1.6, "centre's_neighbours": [{"atoms": "Ge2–O6", "group": "OH(Ge), which leaves", "length_ang": 3.537, "bond_order": 0, "charge": -0.85, "hydrogen_bonds_accepted": 1}, {"atoms": "Ge2–O1", "group": "OH", "length_ang": 1.766, "bond_order": 0.8, "charge": -0.89, "hydrogen_bonds_accepted": 0}, {"atoms": "Ge2–O3", "group": "OH", "length_ang": 1.764, "bond_order": 0.81, "charge": -0.88, "hydrogen_bonds_accepted": 0}, {"atoms": "Ge2–O4", "group": "O(Ge)", "length_ang": 1.766, "bond_order": 0.76, "charge": -0.91, "hydrogen_bonds_accepted": 1}, {"atoms": "Ge2–Cl8", "group": "Cl", "length_ang": 2.166, "bond_order": 0.86, "charge": -0.35, "hydrogen_bonds_accepted": 0}]}], "barrier": {"at_25_C_kJ_per_mol": {"ωB97M-V": 19.6, "PBE0-D3(BJ)": 25.8, "r²SCAN-D4": 26.8, "LC-ωPBE-D3(BJ)": 24.8, "ωB97M-V in C-PCM": 14.9}, "range_over_the_methods_kJ_per_mol": 11.9, "that_range_as_percent_of_ωB97M-V's_barrier": 61, "by_ωB97M-V_it_runs": "from the separate reactants to saddle 2", "its_parts_by_ωB97M-V_kJ_per_mol": {"energy_in_a_vacuum": -117.9, "the_continuum": 76.0, "zero_point_energy": 8.2, "thermal_enthalpy": 2.4, "minus_T_times_entropy": 51.0}, "the_same_rise_by_the_structures'_B3LYP-D4_kJ_per_mol": 18.8}, "rates": [{"celsius": 25, "barrier_by_ωB97M-V_kJ_per_mol": 19.6, "log10_of_the_rate_per_second_with_1_mol_per_L_of_etchant_with_its_parts_together": {"ωB97M-V": 9.4, "PBE0-D3(BJ)": 8.3, "r²SCAN-D4": 8.1, "LC-ωPBE-D3(BJ)": 8.5, "ωB97M-V in C-PCM": 10.2}}, {"celsius": 80, "barrier_by_ωB97M-V_kJ_per_mol": 29.5, "log10_of_the_rate_per_second_with_1_mol_per_L_of_etchant_with_its_parts_together": {"ωB97M-V": 8.5, "PBE0-D3(BJ)": 7.6, "r²SCAN-D4": 7.4, "LC-ωPBE-D3(BJ)": 7.7, "ωB97M-V in C-PCM": 9.4}}], "net_reaction": {"about": "That bond's reaction with the neutral reagent, between separate molecules in the continuum with no explicit water, each at 1 mol/L but for water, which is pure. Against eight measured equilibria, ωB97M-V's net reactions are 28 kJ/mol (109%) too favourable for the four in which HF replaces a borate's OH, and 6 (47%) off on average for the rest.", "smiles": "Cl + [OH][Ge]([OH])([O][GeH3])[O][GeH3] >> [OH][GeH3] + [OH][Ge]([OH])([Cl])[O][GeH3]", "free_energy_at_25_C_kJ_per_mol": {"ωB97M-V": -30.6, "PBE0-D3(BJ)": -36.1, "r²SCAN-D4": -33.2, "LC-ωPBE-D3(BJ)": -27.5, "CCSD(T)": -28.2, "ωB97M-V in C-PCM": -25.7}, "energy_without_thermal_terms_by_ωB97M-V_kJ_per_mol": -28.1}, "starts_in_the_search": 10229, "series": ["Ge(OH)–OGeH₃, with OH or OGeH₃ on the centre, in which what changes is the number of OGeH₃ groups on the centre", "Ge(OGeH₃)(OH)₂–OGeH₃ with each etchant"], "structures_ang": {"the separate cluster": ["O -1.786 -1.511 1.162", "Ge -1.208 -0.188 0.117", "O -2.558 0.768 -0.544", "O -0.301 -1.041 -1.124", "Ge 1.072 -0.433 -2.169", "O -0.264 1.023 0.970", "Ge 1.328 0.839 1.852", "H -2.371 -1.189 1.867", "H -3.174 0.222 -1.059", "H 2.265 -0.164 -1.240", "H 1.317 -1.597 -3.135", "H 0.587 0.843 -2.875", "H 1.743 -0.637 1.767", "H 1.042 1.293 3.290", "H 2.304 1.771 1.123"], "the reactants' complex": ["O -0.350 -0.653 2.202", "Ge -0.390 -1.227 0.536", "O -1.286 -2.757 0.461", "O -1.307 -0.106 -0.493", "Ge -2.627 -0.463 -1.729", "O 1.261 -1.356 -0.088", "Ge 1.858 -2.360 -1.510", "Cl 1.651 1.574 3.083", "O 2.215 1.232 0.015", "O -0.532 3.306 1.682", "O -0.071 2.171 -0.575", "H 0.329 0.042 2.399", "H -0.880 -3.457 0.998", "H -2.082 -1.555 -2.658", "H -2.806 0.893 -2.419", "H -3.859 -0.911 -0.934", "H 3.233 -1.753 -1.802", "H 1.927 -3.813 -1.020", "H 0.851 -2.169 -2.652", "H 0.901 1.832 -0.401", "H 2.196 1.385 0.990", "H 2.014 0.268 -0.070", "H 0.116 2.806 2.240", "H -1.404 3.093 2.051", "H -0.330 2.660 0.292", "H -0.628 1.321 -0.598"], "saddle 1": ["O 1.294 -1.670 0.025", "Ge 0.138 -0.537 0.824", "O -1.624 -0.573 0.417", "O 0.729 0.505 2.129", "Ge 0.096 0.769 3.814", "O 0.469 0.771 -0.472", "Ge 0.755 2.545 -0.088", "Cl -0.339 -2.377 2.425", "O 1.391 -2.039 -2.685", "O -0.031 0.174 -2.760", "O -2.482 -0.588 -2.182", "H 1.298 -2.517 0.501", "H -2.071 -1.245 0.957", "H -1.424 0.550 3.810", "H 0.829 -0.196 4.756", "H 0.470 2.234 4.089", "H 0.692 3.195 -1.479", "H -0.378 3.018 0.830", "H 2.143 2.668 0.550", "H -3.165 0.089 -2.304", "H 1.435 -1.965 -1.699", "H 2.307 -1.950 -2.991", "H 0.223 0.491 -1.667", "H -0.994 -0.109 -2.695", "H -2.265 -0.575 -1.217", "H 0.505 -0.667 -2.888"], "intermediate 1": ["O 1.313 -1.711 0.024", "Ge 0.143 -0.644 0.884", "O -1.593 -0.601 0.390", "O 0.748 0.477 2.110", "Ge 0.129 0.828 3.787", "O 0.515 0.729 -0.433", "Ge 0.665 2.543 -0.030", "Cl -0.328 -2.380 2.451", "O 1.412 -2.143 -2.698", "O 0.012 0.199 -2.879", "O -2.545 -0.498 -2.193", "H 1.358 -2.575 0.464", "H -2.104 -1.250 0.901", "H -1.392 0.620 3.795", "H 0.857 -0.109 4.762", "H 0.521 2.298 3.993", "H 0.575 3.175 -1.425", "H -0.523 2.889 0.868", "H 2.032 2.722 0.629", "H -3.186 0.226 -2.254", "H 1.434 -2.017 -1.720", "H 2.337 -2.081 -2.982", "H 0.319 0.524 -1.425", "H -0.940 -0.052 -2.795", "H -2.262 -0.514 -1.247", "H 0.501 -0.654 -2.978"], "saddle 2": ["O -1.819 2.017 1.702", "Ge -1.855 0.686 0.517", "O -1.946 1.024 -1.214", "O -0.952 -0.786 0.905", "Ge -1.018 -1.813 2.426", "O 0.460 1.624 0.341", "Ge 1.846 0.740 1.150", "Cl -3.956 0.068 0.856", "O 1.613 -0.681 -2.876", "O 0.450 1.678 -2.357", "O -0.017 -2.163 -1.282", "H -0.939 2.429 1.630", "H -1.090 1.271 -1.644", "H 0.369 -2.461 2.467", "H -1.285 -0.863 3.600", "H -2.149 -2.830 2.216", "H 3.059 1.685 1.079", "H 1.355 0.528 2.585", "H 2.103 -0.573 0.400", "H 1.068 -1.250 -2.271", "H 0.636 1.801 -0.612", "H 2.508 -0.705 -2.505", "H 0.557 2.336 -3.060", "H 0.928 0.853 -2.644", "H -0.333 -1.660 -0.493", "H 0.407 -2.955 -0.918"], "the products' complex": ["O -1.720 1.748 1.322", "Ge -2.251 0.428 0.276", "O -2.145 0.751 -1.455", "O -1.395 -1.077 0.625", "Ge -0.941 -1.829 2.242", "O 0.813 2.159 0.634", "Ge 2.056 0.947 1.208", "Cl -4.360 0.157 0.686", "O 1.787 -0.510 -2.376", "O 0.313 1.702 -2.027", "O -0.095 -2.258 -1.485", "H -0.750 1.942 1.143", "H -1.254 1.118 -1.710", "H 0.101 -2.879 1.846", "H -0.377 -0.710 3.124", "H -2.232 -2.438 2.808", "H 3.392 1.305 0.535", "H 2.086 1.156 2.726", "H 1.586 -0.461 0.816", "H 1.150 -1.187 -2.027", "H 0.684 2.097 -0.344", "H 2.515 -0.496 -1.737", "H 0.443 2.341 -2.744", "H 0.903 0.923 -2.227", "H -0.572 -1.841 -0.728", "H 0.262 -3.086 -1.130"]}, "run_times": ["search by a learned potential (OrbMol-v2) plus a model of solvation (26 atoms): 759 s on 32 vCPUs (AMD EPYC).", "convergence of saddles, with the descents to their ends, by B3LYP-D4 in C-PCM water, in PySCF, 2 runs (26 atoms): 728 to 778 s each on 16 vCPUs (AMD EPYC).", "relaxation of the lowest candidates by B3LYP-D4 in C-PCM water, in PySCF, 4 runs (26 atoms): 122 to 706 s each on 16 vCPUs (AMD EPYC, Intel Xeon).", "vibrations by B3LYP-D4 in C-PCM water, in PySCF, 5 runs (26 atoms): 624 to 1,062 s each on 32 vCPUs (AMD EPYC).", "search by a learned potential (OrbMol-v2) plus a model of solvation, 3 runs (11 to 15 atoms): 62 to 171 s each on 16 vCPUs (AMD EPYC).", "relaxation of the lowest candidates by B3LYP-D4 in C-PCM water, in PySCF (15 atoms): 346 s on 8 vCPUs (Intel Xeon).", "vibrations by B3LYP-D4 in C-PCM water, in PySCF, 2 runs (11 to 15 atoms): 120 to 183 s each on 16 vCPUs (AMD EPYC, Intel Xeon).", "relaxation of the lowest candidates by B3LYP-D4 in C-PCM water, in PySCF, 4 runs (2 to 11 atoms): 16 to 324 s each on 4 vCPUs (AMD EPYC).", "vibrations by B3LYP-D4 in C-PCM water, in PySCF, 3 runs (2 to 11 atoms): 7 to 170 s each on 4 vCPUs (AMD EPYC).", "search by a learned potential (OrbMol-v2) plus a model of solvation, 2 runs (2 to 6 atoms): 9 to 14 s each on 4 vCPUs (AMD EPYC).", "def2-TZVPD single points in PySCF, in four functionals in SMD water, and in ωB97M-V also in C-PCM and a vacuum, 5 runs (26 atoms): 732 to 844 s each on 8 vCPUs (AMD EPYC, Intel Xeon).", "def2-TZVPD single points in PySCF, in four functionals in SMD water, and in ωB97M-V also in C-PCM and a vacuum, 5 runs (2 to 15 atoms): 9 to 378 s each on 4 vCPUs (AMD EPYC)."]}